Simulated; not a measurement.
{"formula": "MgHg3Se4", "space_group": "P-43m", "property": "lattice thermal conductivity", "of": {"temperature_K": 300}, "method": {"name": "the phonons' Boltzmann equation with three-phonon, four-phonon and isotope scattering, and wave-like tunnelling between branches, on forces from r²SCAN+rVV10", "program": "The DFT code, phono3py 4.13 and FourPhonon 1.3, with our own scripts for the force constants", "known_error": "In our tests near 300 K, some in PBEsol, crystals that were too anharmonic for this method or had imaginary modes came out at 0.3 to 4 times the measured value."}, "notes": ["Mg and Hg are ordered here on sites with like surroundings, over which a real sample may mix them at random. The conductivity is the ordered model's. Scattering by disorder is left out, so the disordered alloy's may be several times lower, above all where it mixes unlike masses.", "Wavevectors q are in the reciprocal axes of the conventional cell.", "The values leave out spin–orbit coupling.", "The remaining notes are on the crystal's structure and ground state.", "The ground state's two gaps alone don't show whether spin–orbit coupling has inverted the bands."], "caution": "Some of these results are doubtful; see the notes after them.", "values": {"conductivity_W_per_m_K": null}, "structure": {"cell": {"a": 6.089}, "sites": [["Mg", "1a", 0, 0, 0], ["Hg", "3c", 0, 0.5, 0.5], ["Se", "4e", 0.2437, 0.2437, 0.2437]], "relaxed_in": "r²SCAN+rVV10", "starting_structure": "a calculated one, made by putting other elements into a structure from the Materials Project or the Crystallography Open Database and relaxing it with the learned potential PET-OMat"}, "ground_state": {"method": "r²SCAN+rVV10", "program": "dft", "energy_above_hull_meV_per_atom": 37, "magnetic_order": "none"}, "notes_on_the_results": {"notes": ["The conductivity isn't settled, since at 300 K the calculated widths of its phonons are on average 11.4% of their frequencies, and we trust this perturbation theory only up to 8%. Without four-phonon scattering, whose calculated rates are unsure once they are so high, the mean width would be 5.5%. The fitted force constants give no imaginary phonon.", "The solution itself came to 0.30 W/(m K), as a mean over directions. That and the figures below may be far off, and count as no values. In our tests, crystals that were too anharmonic mostly came out at 0.4 to 0.9 times their measured conductivities, but CuI at 4 times. The force constants were fitted to the forces in 78 randomly displaced supercells, without the long-range forces of Born charges, for which the crystal's gap in r²SCAN+rVV10 is too narrow.", "The heat capacity is 1.41 MJ/(m³ K). In displacements as large as classical thermal motion's, the cubic forces are 26% of the harmonic ones. The strongest bonds set that figure, which says little of a loosely held atom. Over all the modes, most of which carry little heat, the phonons' widths are on average 11.4% of their frequencies, and would be 5.5% without four-phonon scattering. Four-phonon collisions make 57% of the scattering of those that carry the heat.", "Half of the heat is carried by phonons below 40 cm⁻¹, and nine tenths below 73, in a spectrum that reaches 292 and whose widest gap runs from 180 to 274. Half is carried by free paths of over 2.3 nm, in modes that hold 2.3% of the heat capacity. Half is carried by phonons that are faster than 1.2 km/s, and half by those that live longer than 1.8 ps. These medians follow whichever modes still carry the heat, so more scattering can raise them.", "By frequency, in steps of 20 cm⁻¹ from zero, the shares of the heat are 29, 21, 23, 20, 0 and 2%, with 5% above 120. By branch, counted from the lowest at each wavevector, the first 6 carry 4, 6, 7, 5, 5 and 19%, and the other 18 together 55%.", "These are the 8 modes with the largest shares of the heat on this mesh of 1,331 wavevectors, each with its number of equivalent wavevectors, its frequency, speed and lifetime, and their joint share: branch 6 at q = (1/11, 0, 0), ×6, 15 cm⁻¹, 2.8 km/s, 14 ps, 10.1%; branch 9 at q = (3/11, 2/11, 1/11), ×48, 62 cm⁻¹, 2.1 km/s, 1.7 ps, 3.0%; branch 6 at q = (1/11, 1/11, 0), ×12, 22 cm⁻¹, 2.6 km/s, 2.7 ps, 2.9%; branch 9 at q = (2/11, 2/11, 1/11), ×24, 55 cm⁻¹, 2.4 km/s, 2.3 ps, 2.7%; branch 9 at q = (3/11, 1/11, 0), ×24, 53 cm⁻¹, 2.2 km/s, 2.2 ps, 2.2%; branch 9 at q = (4/11, 2/11, 1/11), ×48, 68 cm⁻¹, 1.5 km/s, 2.3 ps, 2.2%; branch 9 at q = (3/11, 1/11, 1/11), ×24, 56 cm⁻¹, 2.2 km/s, 2.0 ps, 2.1%; branch 9 at q = (3/11, 2/11, 0), ×24, 59 cm⁻¹, 1.9 km/s, 1.8 ps, 1.4%. The modes nearest Γ also stand for the longer waves that the mesh misses, so their shares, and those of the lowest frequencies, depend on the mesh. The four-phonon rates are sampled at random, so the lifetime and share of a mode that is scattered mostly that way can be far off.", "It would be 169% higher without four-phonon scattering, the same with one isotope of each element, and 1% lower by relaxation times, which treat every collision as resisting the flow. The rise without four-phonon scattering is more than those collisions' share suggests, partly since it rests on modes with little other scattering, which are sampled coarsely. Tunnelling between modes gives 42% of it, or 0.13 W/(m K), which is left out of the shares of the heat above. Our own correction for the longest sound waves, which phono3py's mesh samples poorly, gives 4% of the conductivity. In grains of 100 nm, whose walls scatter every phonon, it is 0.29 W/(m K), or 97% as much. Of the heat in those grains, tunnelling aside, half is carried below 42 cm⁻¹ and nine tenths below 74, and the lowest three branches carry 18%. Tunnelling isn't calculated again for the mean values without four-phonon scattering, with one isotope of each element and in grains, but is held at 0.13 W/(m K).", "By the fitted force constants, the lowest optical mode at Γ is 7 cm⁻¹, with 85% of its kinetic energy on Hg and 15% on Se; and the lowest mode of the waves that double the cell, at R, is 14 cm⁻¹, with 80% of its kinetic energy on Hg and 20% on Se. Under 40 cm⁻¹ the fit can be off by tens of cm⁻¹, and can hide a weak instability.", "At 300 K its phonons are strongly damped. Heat then also shifts their frequencies, which is left out, and can change the value by a third or more.", "In its harmonic spectrum, by frozen waves, a mode at Γ or on the zone's boundary is too soft, beside the calculation's noise, to be sure of its frequency or that it's real.", "The remaining notes are on the crystal's structure and ground state.", "In r²SCAN+rVV10, a gap as narrow as this crystal's is often half the real one, or less."]}, "run_times": {"this_property": ["Drawing of randomly displaced supercells: 1 s on 4 vCPUs (Intel Xeon).", "r²SCAN+rVV10 single point, 15 runs: from 3 s (32 atoms, 24 k-points) to 5 s (40 atoms, 24 k-points) on one H100 GPU, summing to 56 s.", "r²SCAN+rVV10 single point, 33 runs: from 33 s (24 atoms, 3×3×3 k-mesh) to 3.8 min (40 atoms, 24 k-points) on 4 vCPUs, summing to 45 min.", "r²SCAN+rVV10 single point, 34 runs: from 12 s (24 atoms, 3×3×3 k-mesh) to 71 s (40 atoms, 24 k-points) on 16 vCPUs, summing to 15 min.", "phono3py and FourPhonon, phonon Boltzmann transport with three-phonon scattering and randomly sampled four-phonon processes, after a fit of force constants to given forces (8 atoms, 1,331 three-phonon q-points): 57 s on 16 vCPUs (AMD EPYC).", "Together these used 7.3 vCPU-hours and 56 s of an H100."]}}